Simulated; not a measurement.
{"formula": "YbRuIrSi2", "space_group": "I-4m2", "property": "magnetic ground state among collinear orders", "method": {"name": "r²SCAN", "program": "dft", "known_error": "On compounds of Ce, Yb and the actinides in our tests, it told rightly whether a magnet has a net moment or is an antiferromagnet in 29 of 41, and gave moments to 30 of 43 that have no magnetic order. Its competing phases and elements may have used any of our builds. Put on one zero, their energies agreed within 0.13 meV per atom in nine of ten, but about one magnetic run in fifty ended in another state."}, "notes": ["The moments are spins alone, and a site's is that within a sphere whose radius is about 0.4 of its atom's shortest bond.", "The values with spin–orbit coupling rest on a further run, with no atom moved and the spins started along c. All the others leave it out.", "r²SCAN binds trivalent Yb too weakly, by about 0.6 eV for each Yb atom beyond its usual error, and divalent YbCl₂ by 0.4, in our tests against measurement. It also puts Yb's filled 4f levels too high, which narrows the gap of a compound of divalent Yb or closes it."], "caution": "Some of these results are doubtful; see the notes after them.", "values": {"magnetic_order": "ferromagnetic", "kind_of_order_is_decided_in_this_method": true, "net_moment_μB_per_formula_unit": 0.3, "magnetisation_T": 0.042, "site_moments_μB": {"Yb": 0.32}, "spin_polarisation_at_fermi_level_percent": -57, "with_spin_orbit": {"sizes_of_spin_moments_μB": {"Yb": 0.21}, "net_spin_moment_μB_per_formula_unit": 0.21}, "without_it_on_the_same_k_points": {"sizes_of_spin_moments_μB": {"Yb": 0.33}, "net_spin_moment_μB_per_formula_unit": 0.35}, "list_of_orders": [{"order": "parallel spins", "energy_meV_per_magnetic_atom": 0}, {"order": "spins opposed in all of the Yb–Yb pairs at 4.11 Å and half at 5.66 Å", "energy_meV_per_magnetic_atom": 0.3}, {"order": "spins opposed in half of the Yb–Yb pairs at 4.11 Å and half at 5.66 Å", "energy_meV_per_magnetic_atom": 4.3}, {"order": "spins opposed in none of the Yb–Yb pairs at 4.11 Å and all at 5.66 Å", "energy_meV_per_magnetic_atom": 10.8}]}, "structure": {"cell": {"a": 4.115, "c": 9.699}, "sites": [["Yb", "2a", 0, 0, 0], ["Ru", "2c", 0, 0.5, 0.25], ["Ir", "2d", 0, 0.5, 0.75], ["Si", "4e", 0, 0, 0.3715]], "relaxed_in": "r²SCAN", "starting_structure": "a calculated one from the Open Quantum Materials Database"}, "ground_state": {"method": "r²SCAN", "program": "dft", "energy_above_hull_meV_per_atom": 0}, "notes_on_the_results": {"notes": ["By their coarse meshes of k-points, the list's energies can be several meV off.", "The polarisation is averaged over about 0.1 eV, and is negative since it favours the minority spin.", "DFT often gives a metal weak moments that the real one lacks, so this one's may not be real.", "This is the lowest state found from five collinear starts. The list's distances and energies, per Yb, are from rougher runs with fewer k-points, on the structure relaxed from parallel spins. With the two compared states relaxed and with the full k-points, the best other state lies 5.4 meV per Yb higher. The list leaves out the state without moments, which lies at +13.5.", "Spin–orbit coupling takes the ground state's density of states at the Fermi level from 0.82 to 1.41 per eV per atom. So large a change may come from a sharp peak, and is then unreliable."]}}